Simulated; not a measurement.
{"material": "amorphous SiO₂/largely crystalline HfO₂ with an oxide layer of 75% Mg and 25% Pr", "family": "dipole layers between amorphous silica and largely crystalline hafnia", "design": {"dopant": "Mg", "codopant": "Pr", "share": 25}, "added_cations_1e14_per_cm2": {"Mg": 5.44, "Pr": 1.81}, "method": "Learned potentials made this structure. NEP89 quenched the two films, and PET-MAD relaxed them, and then, with every mass set to 25 u, melted the middle of the stack at 5000 K, held it at 3200 K for 4.5 ps, cooled it to 1400 K in 9 ps and then to 100 K, and relaxed it. r²SCAN in our DFT code at 500 eV (PAW, Γ point, dipole correction) then relaxed it for up to 12 steps, towards 0.12 eV/Å. Atoms tagged 0 stayed where the potentials put them, and those tagged 2 moved as one body. The undoped stacks' and crystalline oxides' values were calculated beforehand in our DFT code, with the same PAW files. A threshold shift is the vacuum step of a blank, which is the same stack with a layer of HfO₂, less this stack's. The learned potential is poor for open 4f shells, so it melted La in place of Pr, and only the DFT relaxation tells the two apart. There Pr is trivalent, with its 4f electrons held in the core, so their levels are left out of the gap.", "check_against_measurements": "This method missed its check: for six elements, differences between mean shifts were 0.32 V off, where 0.25 was allowed and predicting no change gives 0.44. That supports a large change's direction, and not its size. The other quantities are unchecked. No measured shift was compared for Pr.", "limits": "There is no silicon channel, gate metal or fixed charge, and the layer was put at the interface by hand. The potentials have no explicit long-range electrostatics. PET-MAD's energies favour large dipoles more than r²SCAN's do, so it probably exaggerates differences between layers. The slab's free faces can set its gap. The melt's height is fixed by an assumed volume for each oxide, which the added thickness mostly repeats.", "note": "This is one small glass. Its step scatters from glass to glass by 0.6 to 1.2 V, depending on the layer, so only the mean of many is a prediction. A state's shares are as our DFT code divides it among the atoms, and another division would give other shares.", "caution": "Some of these results are doubtful; see the notes after them.", "zero_of_the_shifts": "The blank only adds HfO₂ to HfO₂, which should shift nothing, yet its vacuum step lies 0.26 ± 0.05 V from that of the stack with no layer, for an unknown cause. So the zero of these shifts is unsure by about that much, and those from the blank were mostly more negative than the measured ones.", "threshold_shift_of_all_cells_V": {"mean": -0.412, "standard_error": 0.072, "cells": 128, "mean_from_the_stack_with_no_layer": -0.147}, "r2SCAN": {"vacuum_step_hafnia_less_silica_eV": -0.776, "slab_gap_eV": 4.503, "highest_filled_state_shares": {"O": 0.95, "Si": 0.02, "Hf": 0.02, "Pr": 0.0, "Mg": 0.01}, "lowest_empty_state_shares": {"O": 0.4, "Si": 0.0, "Hf": 0.6, "Pr": 0.0, "Mg": 0.0}, "threshold_shift_V": -0.794, "largest_force_left_eV_per_angstrom": 0.101, "dopants": {"Mg": {"effective_coordination_number": 4.09, "oxygen_bond_angstrom": 2.034, "share_of_its_oxygens_on_Si": 0.52, "share_of_its_oxygens_on_Hf": 0.48}, "Pr": {"effective_coordination_number": 5.11, "oxygen_bond_angstrom": 2.41, "share_of_its_oxygens_on_Si": 0.36, "share_of_its_oxygens_on_Hf": 0.64}}, "Si_O_Si_bridges": 46, "oxygens_on_one_Si": 6, "O_O_bonds": 0}, "structure_from_the_learned_potentials": {"cell_angstrom": [10.5, 10.5, 28.0], "elements": "O Si Si O O Si Si O O Si O O O O O O Si Si O O O O O Si O O O O O Si O O Si Si Si O O O O O Si O Si O O Si O Si O O O O O O Si Si Si O Si O Si O O O O O Si Si Si O O O O O O O Hf O O Hf Hf O Hf O Hf O O Hf O O O Hf O O Hf O Hf O O Hf O O O O Hf O O O Hf Hf O O O Hf O Hf O Hf O O O Hf O Hf O Hf O O O Hf O O Hf O O Hf O Hf O O O Hf O O O O Pr Mg O Mg O Mg O O O O Mg Pr O Mg Mg", "tags": "01110110100100100000110011110000010110001101001101000110001101001101100012212112121121211212222111121122221221122221211121122112121112212211212211111111111111111", "positions_angstrom": [[3.617, 1.126, 7.292], [0.272, 2.826, 13.128], [8.502, 1.089, 11.955], [7.991, 0.628, 10.186], [2.63, 7.328, 5.466], [5.565, 4.284, 11.482], [1.453, 1.309, 10.724], [6.095, 4.151, 5.703], [5.354, 7.848, 13.788], [1.507, 3.139, 6.089], [9.418, 0.23, 5.92], [1.98, 8.26, 9.923], [2.141, 4.634, 5.85], [0.182, 6.115, 5.912], [5.908, 3.231, 10.225], [10.441, 2.784, 5.756], [6.279, 2.517, 5.893], [1.749, 6.162, 6.242], [7.219, 9.412, 6.771], [8.988, 1.961, 7.843], [1.811, 10.408, 11.442], [8.776, 2.622, 11.302], [2.459, 2.173, 5.192], [8.832, 9.543, 6.872], [7.083, 4.466, 12.259], [5.516, 8.19, 11.074], [7.016, 6.497, 9.776], [3.151, 8.234, 12.329], [9.32, 8.074, 6.476], [2.61, 7.685, 8.561], [4.846, 8.746, 6.233], [6.202, 2.205, 7.492], [6.778, 5.261, 6.693], [9.457, 8.523, 12.055], [9.443, 6.507, 6.848], [0.118, 1.189, 9.812], [7.309, 1.036, 13.005], [1.699, 2.822, 7.684], [9.465, 6.393, 8.479], [7.808, 2.2, 5.441], [1.89, 8.786, 11.452], [4.983, 5.653, 10.84], [3.26, 8.761, 6.009], [8.868, 8.009, 10.536], [5.09, 1.649, 5.176], [9.194, 1.832, 6.218], [2.72, 1.696, 9.788], [4.754, 8.636, 12.479], [9.324, 9.931, 8.371], [9.123, 5.27, 10.772], [3.969, 6.852, 8.875], [2.619, 8.9, 7.487], [6.53, 4.688, 8.193], [0.545, 8.179, 12.106], [8.638, 4.15, 11.826], [3.077, 2.262, 8.32], [6.088, 8.315, 7.139], [6.265, 6.781, 6.648], [8.612, 6.506, 9.863], [9.821, 1.559, 13.425], [3.602, 1.123, 5.662], [1.201, 2.495, 11.822], [8.343, 5.433, 6.349], [1.749, 6.509, 7.849], [9.307, 10.134, 11.956], [8.575, 7.836, 13.137], [5.746, 3.326, 8.57], [9.214, 0.898, 9.083], [5.389, 6.968, 9.87], [5.972, 8.356, 8.772], [3.092, 10.142, 5.159], [4.138, 3.494, 8.42], [4.198, 6.126, 18.993], [0.333, 7.854, 20.818], [0.382, 9.605, 22.772], [9.157, 7.865, 17.098], [1.748, 9.604, 21.297], [1.723, 0.842, 17.164], [9.215, 0.899, 16.902], [6.996, 2.597, 21.316], [0.06, 7.869, 18.652], [5.585, 0.852, 20.827], [7.949, 2.581, 17.39], [1.373, 4.309, 17.01], [9.588, 4.348, 22.408], [1.435, 7.827, 17.132], [8.44, 9.601, 22.838], [0.091, 4.334, 18.69], [9.463, 2.586, 18.824], [8.108, 4.347, 21.029], [6.666, 4.342, 17.231], [6.996, 6.098, 21.316], [3.183, 9.602, 22.832], [8.442, 6.101, 22.838], [1.747, 2.603, 21.295], [3.977, 7.684, 17.065], [5.315, 7.833, 18.689], [3.818, 2.517, 15.425], [9.245, 4.354, 16.931], [7.0, 9.599, 21.311], [1.477, 9.586, 19.123], [7.512, 2.554, 15.366], [5.626, 2.597, 22.788], [5.581, 4.346, 20.829], [1.746, 6.104, 21.297], [2.862, 7.854, 21.013], [7.532, 6.111, 15.363], [8.111, 7.849, 21.024], [9.586, 7.85, 22.407], [5.331, 4.37, 18.744], [6.714, 6.091, 19.128], [5.582, 7.843, 20.829], [8.441, 2.597, 22.841], [9.589, 0.85, 22.406], [5.627, 6.095, 22.788], [2.678, 9.455, 17.263], [0.331, 4.352, 20.816], [5.457, 0.81, 18.815], [6.744, 9.578, 19.173], [4.217, 9.72, 18.565], [0.384, 2.603, 22.773], [2.777, 2.681, 17.165], [6.715, 2.616, 19.174], [4.33, 4.351, 22.41], [5.626, 9.599, 22.779], [2.785, 6.052, 17.385], [9.462, 6.071, 18.853], [2.865, 0.851, 21.011], [9.489, 9.679, 18.802], [4.33, 7.85, 22.41], [3.939, 4.395, 17.291], [6.588, 0.864, 17.211], [0.172, 0.869, 18.61], [2.861, 4.356, 21.014], [0.382, 6.101, 22.774], [7.964, 9.586, 17.347], [0.336, 0.857, 20.816], [4.331, 0.85, 22.408], [3.561, 9.689, 15.489], [1.488, 2.656, 19.097], [8.113, 0.85, 21.021], [7.959, 6.17, 17.383], [3.184, 2.602, 22.824], [3.184, 6.104, 22.829], [7.526, 9.751, 15.33], [4.678, 3.903, 12.8], [5.341, 0.584, 14.66], [7.306, 7.914, 14.538], [1.483, 6.035, 19.087], [0.079, 4.403, 15.506], [4.183, 2.318, 18.554], [3.831, 7.68, 15.033], [3.085, 5.841, 15.242], [6.66, 7.877, 17.227], [1.228, 3.381, 14.308], [9.717, 4.158, 13.073], [8.513, 0.914, 14.768], [6.298, 4.364, 14.793], [4.886, 10.204, 12.665], [7.164, 9.226, 10.167], [3.123, 4.048, 14.219]]}, "structure_after_r2SCAN": {"cell_angstrom": [10.5, 10.5, 28.0], "elements": "O Si Si O O Si Si O O Si O O O O O O Si Si O O O O O Si O O O O O Si O O Si Si Si O O O O O Si O Si O O Si O Si O O O O O O Si Si Si O Si O Si O O O O O Si Si Si O O O O O O O Hf O O Hf Hf O Hf O Hf O O Hf O O O Hf O O Hf O Hf O O Hf O O O O Hf O O O Hf Hf O O O Hf O Hf O Hf O O O Hf O Hf O Hf O O O Hf O O Hf O O Hf O Hf O O O Hf O O O O Pr Mg O Mg O Mg O O O O Mg Pr O Mg Mg", "tags": "01110110100100100000110011110000010110001101001101000110001101001101100012212112121121211212222111121122221221122221211121122112121112212211212211111111111111111", "positions_angstrom": [[3.617, 1.126, 7.292], [0.266, 2.766, 13.024], [8.482, 1.11, 11.846], [7.973, 0.675, 10.126], [2.63, 7.328, 5.466], [5.578, 4.247, 11.4], [1.465, 1.286, 10.684], [6.095, 4.151, 5.703], [5.32, 7.941, 13.668], [1.507, 3.139, 6.089], [9.418, 0.23, 5.92], [1.97, 8.268, 9.913], [2.141, 4.634, 5.85], [0.182, 6.115, 5.912], [5.939, 3.165, 10.194], [10.441, 2.784, 5.756], [6.279, 2.517, 5.893], [1.749, 6.162, 6.242], [7.219, 9.412, 6.771], [8.988, 1.961, 7.843], [1.787, 10.408, 11.452], [8.793, 2.661, 11.213], [2.459, 2.173, 5.192], [8.832, 9.543, 6.872], [7.071, 4.45, 12.209], [5.505, 8.129, 11.024], [7.026, 6.48, 9.728], [3.12, 8.23, 12.315], [9.32, 8.074, 6.476], [2.61, 7.685, 8.561], [4.846, 8.746, 6.233], [6.202, 2.205, 7.492], [6.778, 5.261, 6.693], [9.425, 8.51, 12.003], [9.443, 6.507, 6.848], [0.128, 1.158, 9.788], [7.25, 1.076, 12.838], [1.699, 2.822, 7.684], [9.465, 6.393, 8.479], [7.808, 2.2, 5.441], [1.856, 8.789, 11.439], [5.002, 5.601, 10.748], [3.26, 8.761, 6.009], [8.853, 8.024, 10.482], [5.09, 1.649, 5.176], [9.194, 1.832, 6.218], [2.744, 1.648, 9.766], [4.726, 8.681, 12.351], [9.324, 9.931, 8.371], [9.139, 5.306, 10.784], [3.969, 6.852, 8.875], [2.619, 8.9, 7.487], [6.53, 4.688, 8.193], [0.516, 8.179, 12.086], [8.633, 4.16, 11.792], [3.077, 2.262, 8.32], [6.088, 8.315, 7.139], [6.265, 6.781, 6.648], [8.608, 6.516, 9.851], [9.788, 1.516, 13.245], [3.602, 1.123, 5.662], [1.22, 2.516, 11.729], [8.343, 5.433, 6.349], [1.749, 6.509, 7.849], [9.217, 10.105, 11.874], [8.561, 7.778, 13.063], [5.746, 3.326, 8.57], [9.22, 0.898, 9.062], [5.404, 6.943, 9.824], [5.972, 8.356, 8.772], [3.092, 10.142, 5.159], [4.138, 3.494, 8.42], [4.124, 6.124, 18.626], [0.275, 7.853, 20.45], [0.324, 9.604, 22.404], [9.083, 7.858, 16.771], [1.69, 9.602, 20.929], [1.665, 0.864, 16.807], [9.158, 0.902, 16.59], [6.939, 2.596, 20.948], [0.008, 7.867, 18.293], [5.528, 0.85, 20.459], [7.887, 2.586, 17.101], [1.302, 4.354, 16.671], [9.53, 4.347, 22.04], [1.356, 7.833, 16.742], [8.383, 9.6, 22.47], [0.036, 4.34, 18.344], [9.417, 2.585, 18.506], [8.05, 4.346, 20.661], [6.608, 4.324, 16.96], [6.939, 6.097, 20.948], [3.126, 9.6, 22.464], [8.384, 6.1, 22.47], [1.69, 2.602, 20.927], [3.892, 7.692, 16.701], [5.241, 7.835, 18.317], [3.855, 2.501, 15.122], [9.179, 4.348, 16.624], [6.942, 9.598, 20.943], [1.422, 9.584, 18.752], [7.438, 2.563, 15.094], [5.569, 2.596, 22.42], [5.523, 4.345, 20.461], [1.689, 6.102, 20.929], [2.805, 7.853, 20.645], [7.466, 6.048, 15.088], [8.053, 7.848, 20.656], [9.529, 7.849, 22.039], [5.225, 4.36, 18.402], [6.635, 6.108, 18.779], [5.524, 7.841, 20.461], [8.383, 2.596, 22.473], [9.531, 0.849, 22.038], [5.57, 6.094, 22.42], [2.603, 9.465, 16.897], [0.273, 4.351, 20.448], [5.365, 0.818, 18.462], [6.668, 9.578, 18.815], [4.15, 9.73, 18.185], [0.326, 2.602, 22.405], [2.693, 2.703, 16.805], [6.647, 2.593, 18.836], [4.272, 4.35, 22.042], [5.568, 9.598, 22.411], [2.712, 6.064, 17.03], [9.408, 6.071, 18.527], [2.807, 0.85, 20.643], [9.438, 9.68, 18.468], [4.272, 7.849, 22.042], [3.891, 4.417, 16.885], [6.514, 0.864, 16.876], [0.119, 0.869, 18.251], [2.803, 4.354, 20.646], [0.325, 6.1, 22.406], [7.895, 9.578, 17.05], [0.278, 0.856, 20.448], [4.273, 0.849, 22.04], [3.465, 9.735, 15.135], [1.449, 2.672, 18.721], [8.056, 0.848, 20.653], [7.897, 6.152, 17.076], [3.126, 2.601, 22.456], [3.126, 6.103, 22.461], [7.461, 9.762, 15.054], [4.639, 3.85, 12.655], [5.318, 0.607, 14.406], [7.219, 7.887, 14.4], [1.426, 6.058, 18.73], [-0.035, 4.499, 15.155], [4.118, 2.349, 18.183], [3.64, 7.701, 14.662], [2.957, 5.846, 14.871], [6.585, 7.873, 16.855], [1.213, 3.273, 14.22], [9.731, 4.135, 13.04], [8.46, 0.911, 14.579], [6.125, 4.324, 14.625], [4.86, 10.249, 12.355], [7.116, 9.271, 10.195], [3.058, 4.025, 13.94]]}, "notes_on_the_results": {"known_limit": "Where our DFT code holds a lanthanide's 4f shell in the core, it uses pslibrary's PAW files with an added f projector. That projector was set by agreement with VASP, so a repeat in VASP isn't wholly independent. "}, "run_times": ["melt and quench of 2 cells with the learned potential PET-MAD, 64 runs (161 atoms): 2,188 to 4,863 s each on 4 vCPUs (AMD EPYC, Intel Xeon).", "r²SCAN relaxation in our DFT code, 128 runs (161 atoms): 121 to 919 s each on 16 vCPUs (AMD EPYC, Intel Xeon).", "HSE06 single point in our DFT code, 4 runs (161 atoms): 596 to 662 s each on 16 vCPUs (AMD EPYC)."]}